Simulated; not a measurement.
{"formula": "AgAlTeSe", "space_group": "Cc", "property": "Bader charges", "method": {"name": "r²SCAN+rVV10, with Bader's analysis of the density", "program": "our DFT code", "known_error": "In our tests on over 100 crystals, our DFT code's and VASP's mean charges of an element differed by 0.01 e in the median, and by about 0.3 e at most, in perchlorates, where our DFT code's match a calculation with all the electrons."}, "notes": ["A Bader charge is not an oxidation state: in a salt it's usually smaller, and in an alloy it also counts how the atoms share the space.", "Our own script averages the atoms' charges, and gives any maximum of the density on a bond between two like atoms of a non-metal or metalloid to those atoms.", "The values leave out spin–orbit coupling.", "The remaining notes are on the crystal's structure and ground state.", "r²SCAN+rVV10 puts Cu's and Ag's filled d levels too high, so such a compound's gap is typically 0.6 to 1.1 eV too narrow, and can close."], "structure": {"cell": {"a": 8.705, "b": 8.71, "c": 7.09, "beta": 126.13}, "sites": [["Ag", "4a", 0, 0.1357, 0], ["Al", "4a", 0.023, 0.3859, 0.4986], ["Te", "4a", 0.1528, 0.1362, 0.7495], ["Se", "4a", 0.1247, 0.3927, 0.2487]], "relaxed_in": "r²SCAN+rVV10", "starting_structure": "a calculated one from the Open Quantum Materials Database"}, "values": {"mean_charges_e": {"Ag": 0.25, "Al": 2.12, "Te": -1.09, "Se": -1.28}, "mean_basin_volumes_Å3": {"Ag": 24.0, "Al": 7.3, "Te": 42.5, "Se": 34.8}}, "ground_state": {"method": "r²SCAN+rVV10", "program": "our DFT code", "energy_above_hull_meV_per_atom": 25, "magnetic_order": "none"}, "run_times": {"this_property": ["Our DFT code, r²SCAN+rVV10 single point with Bader charges (8 atoms, 180 k-points): 32 s on 4 vCPUs (AMD EPYC)."]}}